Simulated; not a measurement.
{"formula": "Rb4LaCe3S8", "space_group": "R-3m", "property": "magnetic ground state among collinear orders", "method": {"name": "r²SCAN+rVV10", "program": "dft", "known_error": "On compounds of Ce, Yb and the actinides in our tests, it told rightly whether a magnet has a net moment or is an antiferromagnet in 29 of 41, and gave moments to 30 of 43 that have no magnetic order. Its competing phases and elements may have used any of our builds. Put on one zero, their energies agreed within 0.13 meV per atom in nine of ten, but about one magnetic run in fifty ended in another state."}, "notes": ["The moments are spins alone, and a site's is that within a sphere whose radius is about 0.4 of its atom's shortest bond.", "r²SCAN leaves the 4f electron of trivalent Ce at the Fermi level, which can make an insulator a metal. A partly filled 4f shell has several states in r²SCAN, and a calculation can end in one that is up to 0.1 eV per atom above the lowest.", "The moment on Ce is the spin alone, without the orbital moment, which opposes the spin and is usually larger."], "caution": "Some of these results are doubtful; see the notes after them.", "structure": {"cell": {"a": 8.512, "c": 22.786}, "sites": [["Rb", "3a", 0, 0, 0], ["Rb", "9e", 0.5, 0, 0], ["La", "3b", 0, 0, 0.5], ["Ce", "9d", 0.5, 0, 0.5], ["S", "6c", 0, 0, 0.233], ["S", "18h", 0.1654, 0.8346, 0.1]], "relaxed_in": "r²SCAN+rVV10", "starting_structure": "a calculated one from the Alexandria database"}, "values": {"magnetic_order": "ferromagnetic", "kind_of_order_is_decided_in_this_method": false, "net_moment_μB_per_formula_unit": 3.0, "magnetisation_T": 0.073, "site_moments_μB": {"Ce": 0.99}, "list_of_orders": [{"order": "spins opposed in 2/3 of the Ce–Ce pairs at 4.26 Å and 2/3 at 7.98 Å", "energy_meV_per_magnetic_atom": -0.2}, {"order": "spins opposed in 2/3 of the Ce–Ce pairs at 4.26 Å and 1/3 at 7.98 Å", "energy_meV_per_magnetic_atom": -0.1}, {"order": "spins opposed in none of the Ce–Ce pairs at 4.26 Å and all at 7.98 Å", "energy_meV_per_magnetic_atom": -0.1}, {"order": "parallel spins", "energy_meV_per_magnetic_atom": 0}]}, "ground_state": {"method": "r²SCAN+rVV10", "program": "dft", "energy_above_hull_meV_per_atom": 0}, "notes_on_the_results": {"notes": ["By their coarse meshes of k-points, the list's energies can be several meV off.", "The lowest orders that were compared lie within 1 meV per magnetic atom of each other, so in this method the crystal would order only below about 10 K, if at all, unless other pairs of spins couple more strongly.", "The magnetic order is undecided, since the lowest states are too close to rank with confidence. One of them has a net moment of 1.0 μB per formula unit, and the values are for another.", "This is the lowest state found from five collinear starts. The list's distances and energies, per Ce, are from rougher runs with fewer k-points, on the structure relaxed from parallel spins. With the full k-points, and relaxed only where that promised a gain, the best other state lies 0.1 meV per Ce higher. In the rougher runs, an opposed order at −0.1 meV per Ce has a gap in r²SCAN+rVV10 that is 0.06 eV wider than parallel spins'. The list leaves out the state without moments, which lies at +631.", "Beside the open 4f shell of trivalent Ce, the gap in r²SCAN+rVV10 usually opens at the 4f levels, and one of this size was typically a third of HSE06's in our tests."]}}